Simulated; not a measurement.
{"series": "Core levels after adsorption of AlMe3 on amorphous HfO₂", "what_changes": "how the surface is ended", "about": "These values are gathered from the members' own records, and the series may have further members that aren't given here. A pair of members is compared in the methods that have both. The methods disagree on it if two put it in opposite orders, each by more than any stated margin, and it's otherwise too close to tell if one is within that margin. Signs are counted likewise. A percentage is null where the mean size is within the margin. Agreement between methods doesn't show that they're right.", "quantities": [{"quantity": "Al 2p3/2 binding energy from the clean face's vacuum level, in eV", "methods_and_checks": ["Plane-wave PAW DFT in VASP 6.6.1, as the difference of total energies with and without a core hole, corrected on a surface for the hole's periodic images. Each functional takes the same structure, which r²SCAN+rVV10 in our DFT code relaxed, mostly from a learned potential's proposal. Each element's binding energies are tied to one measured line, so the functionals' agreement on their size shows little, and it's their changes between members that test them. The runs have a frozen core, and on our test molecules r²SCAN's 2p shifts of Al, Si, P and S were on average 6 to 7% larger than all-electron PySCF's, by up to 0.6 eV, and some metals' were off by as large a share or more. A small shift whose initial- and final-state parts nearly cancel can be off by a larger one. A member with unlike atoms of an element gives the sort that its note names. Unless the quantity names an element, that atom can be of another element from one member to the next, as the one that binds comes first. Outside metals each face has its own zero, its vacuum level, so a change of binding energy between faces includes that of their potentials, and spectra wouldn't show it as it stands. Members can differ in their site and coverage, and their own records have the known errors."], "members": [{"member": "amorphous HfO₂ with 6.7 F per nm²", "note": "2p3/2 of Al in AlMe3, bonded to 3 C, and to O of the surface; its sort is unchecked against measurements", "r²SCAN": 78.27, "HSE06": 78.23, "PBEsol": 78.16}, {"member": "amorphous HfO₂ with 6.7 OH per nm²", "note": "2p3/2 of Al in AlMe3, bonded to 3 C, and to O of the surface; its sort is unchecked against measurements", "r²SCAN": 77.16, "HSE06": 77.14, "PBEsol": 77.06}], "agreement": {"margin": 0.1, "all methods": {"on_each_member's_sign": {"agree": 2, "disagree": 0}, "on_each_pair's_order": {"agree": 1, "disagree": 0}}, "HSE06 against r²SCAN": {"on_each_member's_sign": {"agree": 2, "disagree": 0}, "on_each_pair's_order": {"agree": 1, "disagree": 0}, "mean_difference": -0.03, "mean_absolute_difference_as_percent_of_the_mean_size": 0.0, "mean_absolute_difference_in_changes_between_members_as_percent_of_their_mean_size": 1.8}, "PBEsol against r²SCAN": {"on_each_member's_sign": {"agree": 2, "disagree": 0}, "on_each_pair's_order": {"agree": 1, "disagree": 0}, "mean_difference": -0.105, "mean_absolute_difference_as_percent_of_the_mean_size": 0.1, "mean_absolute_difference_in_changes_between_members_as_percent_of_their_mean_size": 0.9}}}, {"quantity": "shift from free AlMe3's Al bonded to 3 C, in eV", "methods_and_checks": ["Plane-wave PAW DFT in VASP 6.6.1, as the difference of total energies with and without a core hole, corrected on a surface for the hole's periodic images. Each functional takes the same structure, which r²SCAN+rVV10 in our DFT code relaxed, mostly from a learned potential's proposal. Each element's binding energies are tied to one measured line, so the functionals' agreement on their size shows little, and it's their changes between members that test them. The runs have a frozen core, and on our test molecules r²SCAN's 2p shifts of Al, Si, P and S were on average 6 to 7% larger than all-electron PySCF's, by up to 0.6 eV, and some metals' were off by as large a share or more. A small shift whose initial- and final-state parts nearly cancel can be off by a larger one. A member with unlike atoms of an element gives the sort that its note names. Unless the quantity names an element, that atom can be of another element from one member to the next, as the one that binds comes first. Outside metals each face has its own zero, its vacuum level, so a change of binding energy between faces includes that of their potentials, and spectra wouldn't show it as it stands. Members can differ in their site and coverage, and their own records have the known errors."], "members": [{"member": "amorphous HfO₂ with 6.7 F per nm²", "note": "2p3/2 of Al in AlMe3, bonded to 3 C, and to O of the surface; counted from free AlMe3's Al bonded to 3 C; its sort is unchecked against measurements", "r²SCAN": -1.07, "HSE06": -1.07, "PBEsol": -1.16}, {"member": "amorphous HfO₂ with 6.7 OH per nm²", "note": "2p3/2 of Al in AlMe3, bonded to 3 C, and to O of the surface; counted from free AlMe3's Al bonded to 3 C; its sort is unchecked against measurements", "r²SCAN": -2.18, "HSE06": -2.16, "PBEsol": -2.26}], "agreement": {"margin": 0.1, "all methods": {"on_each_member's_sign": {"agree": 2, "disagree": 0}, "on_each_pair's_order": {"agree": 1, "disagree": 0}}, "HSE06 against r²SCAN": {"on_each_member's_sign": {"agree": 2, "disagree": 0}, "on_each_pair's_order": {"agree": 1, "disagree": 0}, "mean_difference": 0.01, "mean_absolute_difference_as_percent_of_the_mean_size": 0.6, "mean_absolute_difference_in_changes_between_members_as_percent_of_their_mean_size": 1.8}, "PBEsol against r²SCAN": {"on_each_member's_sign": {"agree": 2, "disagree": 0}, "on_each_pair's_order": {"agree": 1, "disagree": 0}, "mean_difference": -0.085, "mean_absolute_difference_as_percent_of_the_mean_size": 5.2, "mean_absolute_difference_in_changes_between_members_as_percent_of_their_mean_size": 0.9}}}, {"quantity": "C 1s binding energy from the clean face's vacuum level, in eV", "methods_and_checks": ["Plane-wave PAW DFT in VASP 6.6.1, as the difference of total energies with and without a core hole, corrected on a surface for the hole's periodic images. Each functional takes the same structure, which r²SCAN+rVV10 in our DFT code relaxed, mostly from a learned potential's proposal. Each element's binding energies are tied to one measured line, so the functionals' agreement on their size shows little, and it's their changes between members that test them. The runs have a frozen core, and on our test molecules r²SCAN's 2p shifts of Al, Si, P and S were on average 6 to 7% larger than all-electron PySCF's, by up to 0.6 eV, and some metals' were off by as large a share or more. A small shift whose initial- and final-state parts nearly cancel can be off by a larger one. A member with unlike atoms of an element gives the sort that its note names. Unless the quantity names an element, that atom can be of another element from one member to the next, as the one that binds comes first. Outside metals each face has its own zero, its vacuum level, so a change of binding energy between faces includes that of their potentials, and spectra wouldn't show it as it stands. Members can differ in their site and coverage, and their own records have the known errors."], "members": [{"member": "amorphous HfO₂ with 6.7 F per nm²", "note": "1s of C in AlMe3, bonded to 3 H and Al, and to Hf of the surface; its sort is unchecked against measurements", "r²SCAN": 289.17, "HSE06": 289.24, "PBEsol": 289.2}, {"member": "amorphous HfO₂ with 6.7 OH per nm²", "note": "1s of C in AlMe3, bonded to 3 H and Al, and to Hf of the surface; its sort is unchecked against measurements", "r²SCAN": 288.35, "HSE06": 288.43, "PBEsol": 288.4}], "agreement": {"margin": 0.1, "all methods": {"on_each_member's_sign": {"agree": 2, "disagree": 0}, "on_each_pair's_order": {"agree": 1, "disagree": 0}}, "HSE06 against r²SCAN": {"on_each_member's_sign": {"agree": 2, "disagree": 0}, "on_each_pair's_order": {"agree": 1, "disagree": 0}, "mean_difference": 0.075, "mean_absolute_difference_as_percent_of_the_mean_size": 0.0, "mean_absolute_difference_in_changes_between_members_as_percent_of_their_mean_size": 1.2}, "PBEsol against r²SCAN": {"on_each_member's_sign": {"agree": 2, "disagree": 0}, "on_each_pair's_order": {"agree": 1, "disagree": 0}, "mean_difference": 0.04, "mean_absolute_difference_as_percent_of_the_mean_size": 0.0, "mean_absolute_difference_in_changes_between_members_as_percent_of_their_mean_size": 2.4}}}, {"quantity": "shift from free AlMe3's C bonded to 3 H and Al, in eV", "methods_and_checks": ["Plane-wave PAW DFT in VASP 6.6.1, as the difference of total energies with and without a core hole, corrected on a surface for the hole's periodic images. Each functional takes the same structure, which r²SCAN+rVV10 in our DFT code relaxed, mostly from a learned potential's proposal. Each element's binding energies are tied to one measured line, so the functionals' agreement on their size shows little, and it's their changes between members that test them. The runs have a frozen core, and on our test molecules r²SCAN's 2p shifts of Al, Si, P and S were on average 6 to 7% larger than all-electron PySCF's, by up to 0.6 eV, and some metals' were off by as large a share or more. A small shift whose initial- and final-state parts nearly cancel can be off by a larger one. A member with unlike atoms of an element gives the sort that its note names. Unless the quantity names an element, that atom can be of another element from one member to the next, as the one that binds comes first. Outside metals each face has its own zero, its vacuum level, so a change of binding energy between faces includes that of their potentials, and spectra wouldn't show it as it stands. Members can differ in their site and coverage, and their own records have the known errors."], "members": [{"member": "amorphous HfO₂ with 6.7 F per nm²", "note": "1s of C in AlMe3, bonded to 3 H and Al, and to Hf of the surface; counted from free AlMe3's C bonded to 3 H and Al; its sort is unchecked against measurements", "r²SCAN": -0.28, "HSE06": -0.24, "PBEsol": -0.34}, {"member": "amorphous HfO₂ with 6.7 OH per nm²", "note": "1s of C in AlMe3, bonded to 3 H and Al, and to Hf of the surface; counted from free AlMe3's C bonded to 3 H and Al; its sort is unchecked against measurements", "r²SCAN": -1.1, "HSE06": -1.05, "PBEsol": -1.14}], "agreement": {"margin": 0.1, "all methods": {"on_each_member's_sign": {"agree": 2, "disagree": 0}, "on_each_pair's_order": {"agree": 1, "disagree": 0}}, "HSE06 against r²SCAN": {"on_each_member's_sign": {"agree": 2, "disagree": 0}, "on_each_pair's_order": {"agree": 1, "disagree": 0}, "mean_difference": 0.045, "mean_absolute_difference_as_percent_of_the_mean_size": 6.5, "mean_absolute_difference_in_changes_between_members_as_percent_of_their_mean_size": 1.2}, "PBEsol against r²SCAN": {"on_each_member's_sign": {"agree": 2, "disagree": 0}, "on_each_pair's_order": {"agree": 1, "disagree": 0}, "mean_difference": -0.05, "mean_absolute_difference_as_percent_of_the_mean_size": 7.2, "mean_absolute_difference_in_changes_between_members_as_percent_of_their_mean_size": 2.4}}}, {"quantity": "shift from the substrate's own line, of a surface atom that the species has changed, in eV", "methods_and_checks": ["Plane-wave PAW DFT in VASP 6.6.1, as the difference of total energies with and without a core hole, corrected on a surface for the hole's periodic images. Each functional takes the same structure, which r²SCAN+rVV10 in our DFT code relaxed, mostly from a learned potential's proposal. Each element's binding energies are tied to one measured line, so the functionals' agreement on their size shows little, and it's their changes between members that test them. The runs have a frozen core, and on our test molecules r²SCAN's 2p shifts of Al, Si, P and S were on average 6 to 7% larger than all-electron PySCF's, by up to 0.6 eV, and some metals' were off by as large a share or more. A small shift whose initial- and final-state parts nearly cancel can be off by a larger one. A member with unlike atoms of an element gives the sort that its note names. Unless the quantity names an element, that atom can be of another element from one member to the next, as the one that binds comes first. Outside metals each face has its own zero, its vacuum level, so a change of binding energy between faces includes that of their potentials, and spectra wouldn't show it as it stands. Members can differ in their site and coverage, and their own records have the known errors."], "members": [{"member": "amorphous HfO₂ with 6.7 F per nm²", "note": "4f7/2 of surface Hf bonded to 5 O and F, and to C of the species; its sort is unchecked against measurements", "r²SCAN": 0.78, "HSE06": 0.83, "PBEsol": 0.7}, {"member": "amorphous HfO₂ with 6.7 OH per nm²", "note": "4f7/2 of surface Hf bonded to 6 O, and to C of the species; its sort is unchecked against measurements", "r²SCAN": 0.87, "HSE06": 0.93, "PBEsol": 0.76}], "agreement": {"margin": 0.1, "all methods": {"on_each_member's_sign": {"agree": 2, "disagree": 0}, "on_each_pair's_order": {"agree": 0, "disagree": 0, "too_close_to_tell": 1}}, "HSE06 against r²SCAN": {"on_each_member's_sign": {"agree": 2, "disagree": 0}, "on_each_pair's_order": {"agree": 0, "disagree": 0, "too_close_to_tell": 1}, "mean_difference": 0.055, "mean_absolute_difference_as_percent_of_the_mean_size": 6.7, "mean_absolute_difference_in_changes_between_members_as_percent_of_their_mean_size": null}, "PBEsol against r²SCAN": {"on_each_member's_sign": {"agree": 2, "disagree": 0}, "on_each_pair's_order": {"agree": 0, "disagree": 0, "too_close_to_tell": 1}, "mean_difference": -0.095, "mean_absolute_difference_as_percent_of_the_mean_size": 11.5, "mean_absolute_difference_in_changes_between_members_as_percent_of_their_mean_size": null}}}]}